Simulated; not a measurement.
{"formula": "Cs4Y3NpTe8", "space_group": "R-3m", "property": "magnetic ground state among collinear orders", "method": {"name": "r²SCAN+rVV10", "program": "dft", "known_error": "On compounds of Ce, Yb and the actinides in our tests, it told rightly whether a magnet has a net moment or is an antiferromagnet in 29 of 41, and gave moments to 30 of 43 that have no magnetic order."}, "notes": ["The moments are spins alone, and a site's is that within a sphere whose radius is about 0.4 of its atom's shortest bond.", "The values with spin–orbit coupling rest on a further run, with no atom moved and the spins started along c. All the others leave it out. A small change in an actinide's spin doesn't show that the coupling matters little.", "A partly filled 5f shell has several states in r²SCAN, and a calculation can end in one that is up to 0.1 eV per atom above the lowest, with another gap and another ranking of the magnetic orders.", "The moments on neptunium are the spins alone, without the orbital moment, which opposes the spin and is usually as large or larger. The real moments on neptunium, and their order, may be quite different, or they may vanish.", "The ground state's two gaps alone don't show whether spin–orbit coupling has inverted the bands.", "With moments on an open 5f shell, the gap in r²SCAN+rVV10 was typically one to two thirds of HSE06's in our tests, both without spin–orbit coupling, which may narrow them.", "With spin–orbit coupling a gap in r²SCAN+rVV10 is usually too narrow, unless the bands are inverted, so it needn't be nearer the real one than the gap without."], "caution": "Some of these results are doubtful; see the notes after them.", "values": {"magnetic_order": "ferromagnetic", "kind_of_order_is_decided_in_this_method": false, "net_moment_μB_per_formula_unit": 4.0, "magnetisation_T": 0.074, "site_moments_μB": {"Np": 3.83}, "with_spin_orbit": {"sizes_of_spin_moments_μB": {"Np": 3.69}, "net_spin_moment_μB_per_formula_unit": 3.88}, "without_it_on_the_same_k_points": {"sizes_of_spin_moments_μB": {"Np": 3.83}, "net_spin_moment_μB_per_formula_unit": 4.0}, "list_of_orders_from_another_structure_or_filling": [{"order": "spins opposed in all of the Np–Np pairs at 9.05 Å and none at 10.22 Å", "energy_meV_per_magnetic_atom": -6.0}, {"order": "spins opposed in half of the Np–Np pairs at 9.05 Å and none at 10.22 Å", "energy_meV_per_magnetic_atom": -2.5}, {"order": "spins opposed in none of the Np–Np pairs at 9.05 Å and all at 10.22 Å", "energy_meV_per_magnetic_atom": -0.9}, {"order": "parallel spins", "energy_meV_per_magnetic_atom": 0}]}, "structure": {"cell": {"a": 9.103, "c": 26.387}, "sites": [["Cs", "3a", 0, 0, 0], ["Cs", "9e", 0.5, 0, 0], ["Y", "9d", 0.5, 0, 0.5], ["Np", "3b", 0, 0, 0.5], ["Te", "6c", 0, 0, 0.2304], ["Te", "18h", 0.1643, 0.8357, 0.1025]], "relaxed_in": "r²SCAN+rVV10", "starting_structure": "a calculated one from the Alexandria database"}, "ground_state": {"method": "r²SCAN+rVV10", "program": "dft", "energy_above_hull_meV_per_atom": 0}, "notes_on_the_results": {"notes": ["By their coarse meshes of k-points, the list's energies can be several meV off.", "The runs in the list of orders had another structure, spin state or filling of the orbitals than the ground state, so their energies don't measure the coupling of its spins.", "The magnetic order is undecided, since the orders that were compared may have ended in different structures or states. The values are for the one that ends lowest.", "This is the lowest state found from 11 collinear starts. The list's distances and energies, per Np, are from rougher runs with fewer k-points, on one structure close to the final one. With the full k-points, the best other state (spins opposed in half of the pairs at 9.05 Å and all at 10.22 Å) lies 179 meV per Np higher. Its orbitals stay ordered only under a strain of 1.5%, more than they cause, so that was kept, and its energy is a little above its minimum. The list leaves out further states, from +198 up.", "Parallel spins gain 478 meV per Np on leaving the crystal's symmetry, under which the electrons share a degenerate level's orbitals equally. That comes from filling some of those orbitals rather than others, together with the distortion, and mostly from the filling if the atoms hardly move.", "Spin–orbit coupling, which the search of orders leaves out, splits an f shell's levels by itself, so the real crystal may gain nothing by distorting.", "A distortion to a lower symmetry strains the crystal by up to 1.1%, which is averaged out in the structure that is given. Before that averaging, Np has 6 Te (2 at 3.13 and 4 at 3.17 Å).", "The spins lie far apart for so large a coupling. So the final difference probably comes from a distortion or a state that only one of the orders reached."]}}